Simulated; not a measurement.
{"film": "amorphous In–Ga oxide (In:Ga = 1:2)", "defect": "an oxygen vacancy", "method": "Plane-wave PAW DFT in VASP 6.6.1, with the potentials In_d, Ga_d_GW, Zn, O and H, at 450 eV, in a periodic amorphous cell of about 72 metal atoms, made self-consistent at the one k-point (¼, ¼, ¼). Each run begins with a rough one in PBEsol, which in a charged cell gives a BRMIX warning, as it starts from neutral atoms. Every run is a single point at a structure that r²SCAN relaxed in our DFT code, in a cell that a learned potential had quenched. A defect's structure is a minimum from a search about one site. It needn't be the lowest there, nor its charge the stable one. The cell has one defect for about 100 O, and a uniform background cancels any charge. Its O are matched to the perfect film's by the least movement, which also names any vacant site, and a distance from the defect is from the nearest of that site and its H. r²SCAN and LAK are meta-GGAs, and HSE06 is a screened hybrid. A shift is a core electron's binding energy, as XPS sees it, less its element's mean in the perfect cell. An initial-state shift has no hole, and is that of the depth of r²SCAN's 1s level, for the metals too. A shift with the hole comes from the cost in total energy of taking an electron from one atom's O 1s, In 3d, Ga 2p or Zn 2p shell and out of the cell, while the valence electrons relax, without spin, and the atoms and the other core electrons are held. That cost less the 1s level's depth is set against its mean over eight O, or two atoms of that metal, drawn at random from the perfect cell, and the difference is added to the initial-state shift. A defect's cell is aligned with the perfect one on the levels of the half of the atoms that lie furthest from the defect. The atoms described are any hydroxyl's O, the nearest metal to any H on metal and, where electrons are trapped, the nearby metal or pair of metals whose spheres gain most s electrons in r²SCAN. Beside an H, those must also match the metals that hold the electrons in our DFT code. If that leaves no O or no metal, the most changed one is added, which is that within 4 Å whose 1s level the defect moves most, up or down. In, Ga and Zn count as bonded to O within 2.65, 2.35 and 2.5 Å, and to H within 2.45, 2.2 and 2.25, and H to O within 1.3.", "film's_making": "The film is modelled by 8 cubic, periodic and stoichiometric cells of 180 atoms, with no surface and no hydrogen of their own. A learned potential cooled each from a melt, at 10 K/ps from 1,900 to 700 K, at no pressure. r²SCAN relaxed the cells to zero pressure, though a cube keeps a shear stress of about 1 GPa, and aged them: it put a vacancy (neutral, and +2) or a proton at each O, or a hydride beside each metal atom, relaxed, undid that and relaxed again, and kept any form that was over 0.04 eV lower with no O–O or metal–metal bond. A wider search can still find lower ones. A sputtered or ALD film isn't made so, and its structure may differ.", "known_errors": "An initial-state shift can have the wrong sign beside a defect: in our first 450 or so defects, r²SCAN's hole added 0.4 to 1.0 eV at a hydroxyl, and took 0.3 to 1.0 eV from a metal with trapped electrons, 0.2 ± 0.1 from a hydride's metal and 0.1 ± 0.2 from an O beside a vacancy. Beside a charged defect that was alone, with no free carriers, the shifts would be roughly 0.2 eV higher for each positive charge and lower for each negative one, which can be 100% of them, and that isn't added. The few drawn atoms leave the zero of the shifts with a hole unsure by about 0.04 eV, or 8% of a shift of 0.5 eV. In five defects' cells, a cutoff of 600 eV or four k-points moved r²SCAN's shifts by at most 0.01 eV, or 2% of their mean size. Between gases, such shifts were within about 5% of those of PySCF with all electrons, though each metal had only two or three gases. No larger cell was tried, and no second code has repeated a film.", "lab_check": "Against hydroxyls' measured O 1s shifts in eight crystalline hydroxides and oxyhydroxides, r²SCAN's were 14% (0.16 eV) off on average, mostly too small, which passes our bar of 25%. LAK's and HSE06's were 12% off. In amorphous InGaZnO₄, ZnGa₂O₄ and ZnAl₂O₄, seven separations of O 1s from a metal's line, less the same in that metal's own oxide, were 92% (0.23 eV) off in r²SCAN, which misses that bar, though the sources themselves scatter by 0.1 to 0.3 eV. The shifts of metal–metal bonds in GaSe and InSe had the right sign and were 33% too small, but are too few for a test. No shift at a vacancy or a hydride was checked.", "series": "XPS shifts: oxygen vacancies in amorphous In–Ga oxide (In:Ga = 1:2)", "cell": {"name": "cell 4, site 116", "atoms_with_no_defect": "In24 Ga48 O108", "side_Å": 13.1, "film's_density_g/cm³": 5.82}, "charge": "+2", "metals_about_the_vacant_site_in_the_perfect_film": "InGa2", "atoms_within_4_Å_of_the_defect_or_described_below,_by_their_numbers_in_this_cell,_xyz_in_Å": "the vacant site: 0.00 0.00 0.00; O 79: -0.37 -1.97 0.90; Ga 69: 1.67 1.60 0.68; In 22: -0.95 -0.21 -2.31; O 136: 1.65 0.22 1.88; Ga 24: 0.40 -1.06 2.25; O 157: 0.18 -1.84 -2.17; O 127: 2.53 1.16 -0.88; In 18: 0.94 -2.86 -0.60; O 109: 0.39 1.43 -2.79; O 175: 0.63 3.05 0.81; O 102: -2.63 -1.81 -0.49; O 95: 2.76 -1.92 0.11; O 91: -2.79 0.59 -2.08; Ga 31: 3.41 -0.56 -1.14; O 167: -0.67 -0.60 3.65; O 170: 2.45 -0.58 -2.81; In 3: -2.28 -2.65 1.49; O 151: -1.35 3.33 -1.40", "about_this_form": ["The film doesn't go back once this defect is undone, so its changes include a lasting rearrangement."], "atoms": [{"line": "O 1s of atom 157", "is": "the most changed O within 4 Å", "neighbours_(and_how_many_O_each_metal_has)": "In at 1.99 Å (4 O), In at 2.02 Å (5 O), Ga at 2.05 Å (5 O)", "from_the_defect_Å": 2.85, "in_the_perfect_film": "Ga at 1.93 Å (4 O), In at 2.17 Å (5 O), In at 2.25 Å (5 O), In at 2.37 Å (6 O)", "moved_from_there_Å": 1.2, "initial-state_shift_in_r²SCAN_eV": -0.15, "of_which_the_change_from_the_perfect_film_eV": -0.89, "shift_with_the_hole_eV": {"r²SCAN": -0.32, "LAK": -0.33, "HSE06": -0.32}}, {"line": "In 3d of atom 18", "is": "the most changed metal within 4 Å", "neighbours": "O at 2.02, 2.07, 2.17, 2.18 and 2.24 Å; nearest metal Ga at 3.08 Å", "from_the_defect_Å": 3.07, "in_the_perfect_film": "O at 2.09, 2.11, 2.14, 2.17 and 2.29 Å; nearest metal In at 3.16 Å", "moved_from_there_Å": 0.28, "initial-state_shift_in_r²SCAN_eV": 0.05, "of_which_the_change_from_the_perfect_film_eV": -0.48, "shift_with_the_hole_eV": {"r²SCAN": 0.03, "LAK": 0.03, "HSE06": 0.04}}], "other_atoms_within_4_Å": {"columns": "the atom (and its neighbours), its distance from the defect in Å, its initial-state shift in r²SCAN, and the change in that from the perfect film, in eV", "rows": ["O 79 (In2Ga, was In3Ga) 2.20 0.13 0.10", "Ga 69 (4 O) 2.41 0.20 0.31", "In 22 (4 O, was 5 O) 2.51 0.23 -0.01", "O 136 (InGa2, was In2Ga2) 2.51 0.88 0.77", "Ga 24 (4 O, was 5 O) 2.52 -0.10 -0.04", "O 127 (Ga3) 2.92 -0.09 -0.16", "O 109 (InGa2) 3.16 0.27 0.26", "O 175 (Ga3) 3.21 -0.15 0.00", "O 102 (In3) 3.24 -0.30 0.22", "O 95 (In2Ga2) 3.36 0.71 0.15", "O 91 (In2Ga) 3.53 0.14 0.24", "Ga 31 (5 O) 3.64 0.16 -0.07", "O 167 (In2Ga) 3.75 0.00 0.25", "O 170 (Ga3) 3.78 -0.10 -0.65", "In 3 (5 O) 3.80 0.12 0.19", "O 151 (Ga3) 3.86 0.29 0.09"]}, "initial-state_shifts_in_r²SCAN_of_the_cell's_107_O": {"mean_change_from_the_perfect_film_of_the_12_within_4_Å_eV": 0.03, "greatest_eV": {"here": 1.01, "at_the_same_sites_in_the_perfect_film": 0.87}, "number_over_+0.8_eV": {"here": 2, "at_the_same_sites_in_the_perfect_film": 2}}, "rough_addition_to_the_shifts_beside_the_defect_if_it_were_alone,_with_no_background_or_free_carriers,_as_a_point_charge_in_the_film's_calculated_static_permittivity_eV": 0.4, "mean_seconds_for_one_hole_on_16_vCPUs,_with_the_last_two_starting_from_r²SCAN's_orbitals": {"the start in PBEsol": 327, "r²SCAN": 506, "LAK": 644, "HSE06": 3285}, "run_times": ["r²SCAN ground state, with core levels and field gradients, in VASP, 2 runs (179 to 180 atoms): 727 to 738 s each on 16 vCPUs (AMD EPYC, Intel Xeon).", "single points with a core hole in r²SCAN, then LAK, then HSE06, in VASP, 2 runs (179 atoms): 4,250 to 5,277 s each on 16 vCPUs (AMD EPYC, Intel Xeon).", "LAK ground state, with core levels and field gradients, in VASP (179 atoms): 647 s on 16 vCPUs (Intel Xeon).", "HSE06 ground state, with core levels and field gradients, in VASP (179 atoms): 3,970 s on 16 vCPUs (AMD EPYC)."]}